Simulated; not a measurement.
{"formula": "HfIr2Cu", "space_group": "P4/mmm", "property": "relaxed structure and formation energy", "method": {"name": "r²SCAN", "program": "dft", "known_error": "On alloys and other crystals with few anions or none in our tests, it missed measured formation enthalpies by 0.05 eV per atom and volumes by 1.5% on average. Its competing phases and elements may have used any of our builds. Put on one zero, their energies agreed within 0.13 meV per atom in nine of ten, but about one magnetic run in fifty ended in another state."}, "notes": ["A learned potential took the relaxation's first steps, and DFT finished it. No distortion of lower symmetry was looked for, except any that an order of spins or orbitals brings, so the crystal may be unstable against one.", "The values with spin–orbit coupling rest on a further run, with no atom moved. All the others leave it out.", "The hull is built from a list of measured and predicted phases of these elements, in the same method. Most of those were relaxed by a learned potential and then loosely by DFT, which in a few left the potential's cell as it was.", "In our tests the cohesive energies of 22 transition metals missed by 0.4 eV per atom on average, and a compound carries its elements' errors in proportion.", "The states at the Fermi level are averaged over about 0.1 eV.", "The formation energy is relative to hcp Hf, fcc Ir and fcc Cu.", "Our list of phases has no other structure of this formula, so none was compared."], "values": {"formation_energy_eV_per_atom": -0.641, "energy_above_hull_meV_per_atom": 51, "cohesive_energy_eV_per_atom": 6.77, "band_gap_eV": 0.0, "states_at_fermi_level_per_eV_per_atom": 0.87, "unenhanced_sommerfeld_coefficient_mJ_per_K2_per_mol_of_atoms": 2.04, "density_g_per_cm3": 17.51, "volume_Å3_per_atom": 14.85, "magnetic_order": "none", "formation_energy_with_spin_orbit_eV_per_atom": -0.639, "band_gap_with_spin_orbit_eV": 0.0, "states_at_fermi_level_with_spin_orbit_per_eV_per_atom": 0.89, "dimensions_of_bonding": 3, "is_polar": false, "nearest_neighbours_Å": {"Hf–Ir": 2.73, "Ir–Cu": 2.73}, "neighbours": {"Hf": "8 Ir at 2.73 Å and 4 Cu at 2.82 Å [cuboctahedron]", "Ir": "4 Hf at 2.73 Å, 4 Cu at 2.73 Å and 4 Ir at 2.82 Å [cuboctahedron]", "Cu": "8 Ir at 2.73 Å and 4 Hf at 2.82 Å [cuboctahedron]"}, "shortest_distances_of_other_pairs_Å": {"Hf–Hf": 3.74, "Cu–Cu": 3.74}, "lowest_mixture_of_other_formulas": [{"formula": "HfIr2", "space_group": "I4_1/amd", "share_of_atoms": 0.75, "formation_energy_eV_per_atom": -0.923, "structure_is_from": "OQMD"}, {"formula": "Cu", "share_of_atoms": 0.25}], "energy_above_that_mixture_meV_per_atom": 51}, "structure": {"cell": {"a": 3.984, "c": 3.743}, "sites": [["Hf", "1a", 0, 0, 0], ["Ir", "2e", 0, 0.5, 0.5], ["Cu", "1c", 0.5, 0.5, 0]], "relaxed_in": "r²SCAN", "before_relaxation": {"source": "a calculated one from the Alexandria database", "space_group": "P4/mmm", "cell": {"a": 4.001, "c": 3.795}, "sites": [["Hf", "1a", 0, 0, 0], ["Ir", "2e", 0, 0.5, 0.5], ["Cu", "1c", 0.5, 0.5, 0]]}}, "notes_on_the_results": {"notes": ["No lower state came from starting with parallel or opposed spins. The first, coarse run had moments, which died in the relaxation."]}, "run_times": {"relaxation_and_ground_state": ["The learned potential PET-MAD, first guess at the structure, which DFT may not use (4 atoms): 10 s on 4 vCPUs (AMD EPYC).", "r²SCAN single point, 11 runs: from 7 s (4 atoms, 144 k-points, spin-polarised) to 20 s (8 atoms, 300 k-points, spin-polarised, light settings) on 4 vCPUs (AMD EPYC), summing to 2.1 min.", "r²SCAN relaxation, 2 runs (4 atoms, 600 k-points, spin-polarised, 7 steps): 25 to 26 s each on 4 vCPUs (AMD EPYC).", "r²SCAN relaxation (4 atoms, 3,528 k-points, 5 steps): 11 s on 16 vCPUs (AMD EPYC).", "r²SCAN single point with band energies (4 atoms, 686 k-points, bands at 333 k-points): 15 s on 4 vCPUs (AMD EPYC).", "r²SCAN single point with density of states (4 atoms, 2,304 k-points): 16 s on 4 vCPUs (AMD EPYC).", "r²SCAN+SOC single point with density of states (4 atoms, 2,304 k-points): 18 s on 16 vCPUs (AMD EPYC).", "Together these used 22 vCPU-minutes."]}}